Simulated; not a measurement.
{"step": "CH3CCH* → CH3C* + CH*", "face": "Al₃Ti(110)", "about": "Part of a network of reactions for the thermal atomic layer deposition of Al3Ti on itself. The slab was cut from the crystal at rev-vdW-DF2's lattice (a = 3.833, c = 8.610 Å), and is 8.1 Å thick, with its lowest 57% of atoms held and Al outermost. In rev-vdW-DF2 it had the lowest surface energy of 23 endings of 9 low-index faces that aren't polar, each in its smallest cell, at chemical potentials midway between those of the film's equilibria with its two neighbouring solids. In rev-vdW-DF2's tests of this slab with Cl, CO and an adatom, a finer k-mesh than the energies' moved an energy of adsorption by up to 0.03 eV (1.9%), a wider cell (where the site was the same) by 0.007 eV (0.5%), and more held layers by 0.07 eV (4.5%), where the percentages are of those energies' mean size.", "method": "Plane-wave PAW DFT in our DFT code. rev-vdW-DF2 made the structures and vibrations, from starts that learned potentials proposed, and r²SCAN+rVV10, optB88-vdW and RPBE are single points on those structures. optB88-vdW is close kin to rev-vdW-DF2, so their agreement shows little, and RPBE has no dispersion, so it binds large fragments too weakly. A star marks what is adsorbed. Each fragment is alone in its cell on a clean face, where a film that grows is crowded and rough. Energies are electronic, with no zero-point energy unless they say so. The slab is Al66Ti18, with its lowest 48 atoms held, in a cell of 1.40 nm² by 25 Å, with a dipole correction. Its k-mesh is 2×2 shifted for structures and 3×3 shifted for energies, which are extrapolated from a Gaussian smearing of 0.2 eV. Each energy had a search for lower electronic states. rev-vdW-DF2's also tested for a magnet, and the other methods have spin only where it found one. Wavenumbers are with the slab held still, so by the reduced mass the stretch of a bond to one of its atoms is too low, by up to about half where that atom is much the lighter. Reactants and products are each at their lowest found, and apart, from runs that aren't among those timed here. Free molecules and solids were relaxed in rev-vdW-DF2 too, in cells and meshes of their own, and each method has one cutoff for them and the slab. Atoms count as bonded within 1.22 times the sum of their covalent radii plus 0.1 Å, and hollows of different stacking aren't told apart.", "search": "The learned potential PET-MAD began 18 scans and 40 guesses with the bonds half made, and refined the lowest, which it also tried at 24 other places. Another learned potential climbed from 32 copies of the lowest tops. DFT tried 1 of the lowest paths, and a lower one may exist. Moves between sites and conformers are taken to be faster than the step. One calculator jumped between all these structures, which is the likely cause of any warning on its trajectory's energy.", "known_errors": ["Against 15 barriers of small molecules on Ru, Rh, Ir and NiAl, derived from measurements (three are those of functionals that match molecular beams, one of them RPBE), the mean absolute error was 0.41 eV (46% of the mean size) in rev-vdW-DF2, 0.50 (55%) in r²SCAN+rVV10, 0.35 (39%) in optB88-vdW and 0.16 (18%) in RPBE. On average rev-vdW-DF2 put the 7 from the gas 0.56 eV (77%) too low, the 5 splittings on the surface 0.29 eV (31%) too low and the 3 recombinations 0.28 eV (22%) too high. In rev-vdW-DF2, 29 differences between them of over 0.2 eV (0.87 on average) were 58% off, and 86% had the right sign. So rev-vdW-DF2 missed our pass mark (0.2 eV and 25%, with differences under 50% off and 85% right in sign). RPBE met it. Trends between faces are barely tested. No measured case had a halogen, a precursor or a large ligand, or was on Mo or a silicide.", "A random 162 steps were searched again on PET-MAD alone, about three times as hard and from another seed. In rev-vdW-DF2 its top was over 0.1 eV lower (about 14% of a typical barrier) in 24, and that much higher in 11. Only 10 of the lower ones were converged saddles that lead to the products, and those were at most 0.5 eV lower.", "As a test of the program alone, VASP made r²SCAN+rVV10 single points on the same structures for 1099 steps of smaller fragments without spin. Its barriers differed from our DFT code's by a mean 0.004 eV (0.6% of their mean size), and by at most 0.03."], "outcome": "The top is a saddle that was converged on DFT's forces, with a negative curvature along its mode. DFT relaxations from its two sides gave the structures before and after it. Those could stop at 0.05 eV/Å, so either may be a shelf and no true minimum.", "top_above_the_reactants_eV": {"rev-vdW-DF2": 0.96, "r²SCAN+rVV10": 1.02, "optB88-vdW": 0.89, "RPBE": 0.92, "range": "0.13 eV, 14% of their mean size (0.13 eV without RPBE)"}, "top_above_the_free_molecule_eV": {"rev-vdW-DF2": -1.11, "r²SCAN+rVV10": -1.15, "optB88-vdW": -1.14, "RPBE": -0.16, "range": "0.99 eV, 111% of their mean size (0.04 eV without RPBE)", "signs": "agree"}, "reaction_energy_eV": {"rev-vdW-DF2": 0.34, "r²SCAN+rVV10": 0.35, "optB88-vdW": 0.25, "RPBE": 0.36, "range": "0.11 eV, 34% of their mean size (0.10 eV without RPBE)", "signs": "agree"}, "rates": {"about": "By transition-state theory, at kT/h over the highest in free energy of the top and the two sides, with no tunnelling, diffusion or count of equivalent paths. Where two fragments meet, a constant is per site, and is to be multiplied by both coverages. The adsorbate's atoms vibrate harmonically on a rigid slab, with imaginary modes and those under 50 cm⁻¹ raised to that, which understates the entropy of what is loosely bound.", "°C": [200, 300, 400], "forward": {"rev-vdW-DF2_zero_point_change_to_the_top_eV": -0.06, "rev-vdW-DF2_prefactor_over_the_top_at_300_°C_per_s": "6.6e+12", "log10_rate_constant_per_s": {"rev-vdW-DF2": [3.2, 4.9, 6.2], "r²SCAN+rVV10": [2.6, 4.4, 5.7], "optB88-vdW": [4.0, 5.6, 6.7], "RPBE": [3.6, 5.3, 6.4], "range": [1.4, 1.2, 1.0], "range_without_RPBE": [1.4, 1.2, 1.0]}}, "backward": {"rev-vdW-DF2_zero_point_change_to_the_top_eV": 0.0, "rev-vdW-DF2_prefactor_over_the_top_at_300_°C_per_s": "4.9e+12", "log10_rate_constant_per_s": {"rev-vdW-DF2": [6.0, 7.2, 8.0], "r²SCAN+rVV10": [5.6, 6.9, 7.7], "optB88-vdW": [5.9, 7.1, 7.9], "RPBE": [6.7, 7.8, 8.5], "range": [1.1, 0.9, 0.8], "range_without_RPBE": [0.4, 0.3, 0.3]}}, "from_the_gas": {"about": "Of an ideal gas that is trapped at every collision, and then either leaves or takes this step, on 15 sites a nm².", "collisions_per_site_and_s_at_10_Pa": [13000.0, 12000.0, 11000.0], "log10_chance_per_collision": {"rev-vdW-DF2": [0.0, 0.0, 0.0], "r²SCAN+rVV10": [0.0, 0.0, 0.0], "optB88-vdW": [0.0, 0.0, 0.0], "RPBE": [-2.8, -3.1, -3.3], "range": [2.8, 3.1, 3.3], "range_without_RPBE": [0.0, 0.0, 0.0]}}}, "in_rev-vdW-DF2": {"apart": {"CH3CCH*": "C to 2 Al and 1 Ti (×2)", "CH*": "C to 3 Al and 1 Ti", "CH3C*": "C to 2 Al and 1 Ti"}, "along_the_path": {"before": {"eV_against_the_top_on_the_structures_mesh": -0.39, "parting_C1–C3_Å": 1.53, "bonded": "C to 2 Al and 1 Ti (×2)"}, "top": {"eV_against_the_top_on_the_structures_mesh": 0.0, "parting_C1–C3_Å": 2.1, "bonded": "C to 2 Al and 1 Ti (×2)"}, "after": {"eV_against_the_top_on_the_structures_mesh": -0.31, "parting_C1–C3_Å": 2.8, "bonded": "C to 2 Al and 1 Ti (×2)"}}, "at_the_top": {"bonds_to_the_slab_Å": {"C1–Al(s)": [2.0, 2.0], "C1–Ti(s)": [2.15], "C3–Ti(s)": [2.07], "C3–Al(s)": [2.08, 2.08]}, "own_bonds_Å": {"C1–H2": 1.09, "C3–C4": 1.53, "C4–H5": 1.11, "C4–H6": 1.1, "C4–H7": 1.11}, "bader_charge_e": -2.95, "bader_charges_e": {"C1": -1.6, "H2": 0.05, "C3": -1.44, "C4": 0.02, "H5": 0.01, "H6": 0.0, "H7": 0.01}, "work_function_eV": {"clean": 4.3, "with_it": 4.03}, "d_band_centre_of_the_bonded_atoms_when_clean_eV": 1.23, "largest_move_of_a_slab_atom_Å": 0.29, "wavenumbers_cm-1": "288i 121 199 240 297 353 401 499 536 589 880 976 987 1034 1344 1422 1425 2880 2926 2958 3052", "structure_Å": "C1 0.00 0.00 0.83; H2 0.00 -0.01 1.93; C3 0.00 -2.10 0.84; C4 0.00 -2.29 2.36; H5 0.90 -1.83 2.82; H6 0.01 -3.36 2.64; H7 -0.89 -1.84 2.83; Ti(s) 0.00 -1.14 -0.99; Al(s) 1.46 1.14 0.09; Al(s) -1.46 1.14 0.09; Al(s) -1.47 -3.31 0.02; Al(s) 1.46 -3.31 0.02"}}, "notes": ["No barrier was sought between the gas and its adsorbed state."], "run_times": ["a search for a fragment's poses with the learned potential PET-MAD (91 atoms): 392 s on 16 vCPUs (AMD EPYC).", "a search for a step's saddles with the learned potential PET-MAD (91 atoms): 986 s on 16 vCPUs (Intel Xeon).", "rev-vdW-DF2 search for a saddle and its ends in our DFT code, with the learned potential PET-MAD choosing the steps (91 atoms): 416 s on 16 vCPUs (AMD EPYC).", "rev-vdW-DF2 relaxation of a slab in our DFT code (84 atoms): 22 s on 16 vCPUs (AMD EPYC).", "rev-vdW-DF2 single point on a slab in our DFT code, with a search for lower electronic states, 3 runs (84 to 91 atoms): 16 to 273 s each on 16 vCPUs (AMD EPYC, Intel Xeon).", "r²SCAN+rVV10 single point on a slab in our DFT code, with a search for lower electronic states, 2 runs (84 to 91 atoms): 87 to 116 s each on 16 vCPUs (AMD EPYC, Intel Xeon).", "optB88-vdW single point on a slab in our DFT code, with a search for lower electronic states, 2 runs (84 to 91 atoms): 23 to 100 s each on 16 vCPUs (AMD EPYC, Intel Xeon).", "RPBE single point on a slab in our DFT code, with a search for lower electronic states, 2 runs (84 to 91 atoms): 21 to 130 s each on 16 vCPUs (AMD EPYC, Intel Xeon).", "searches for saddles and their ends with a learned potential, and not DFT (91 atoms): 23 s on one shared H100.", "rev-vdW-DF2 force constants of an adsorbate by finite differences in our DFT code, 2 runs (91 atoms): 212 to 298 s each on 16 vCPUs (AMD EPYC)."]}